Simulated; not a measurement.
{"formula": "Cs3BrCl2", "space_group": "P-3m1", "property": "effective masses", "method": {"name": "r²SCAN+rVV10 without spin–orbit coupling or phonons, as the bare bands' conductivity masses, averaged over each edge's carriers at 300 K", "program": "The DFT code and BoltzTraP2 26.3.1", "known_error": "We have no test on bands as narrow as its holes', whose masses depend strongly on the functional, and whose real carriers often hop as small polarons, while in our tests the electrons' masses of 12 semiconductors were 8% off HSE06's."}, "notes": ["A carrier's mass is the harmonic mean over directions.", "The distance to the next band is the least at one k-point, among the states within 0.1 eV of the edge.", "Spin–orbit coupling splits a degenerate valence top, and can make the holes' density-of-states mass lighter.", "Values are capped at 50 mₑ. A heavier mass is only rough, and the interpolation's noise can make it far too light.", "The remaining notes are on the crystal's structure and ground state.", "The gap of a halide in r²SCAN+rVV10 is typically 25 to 35% too narrow, by our tests."], "values": {"electron_mass_mₑ": 0.41, "electron_density_of_states_mass_mₑ": 0.4, "effective_density_of_conduction_states_at_300_K_per_cm3": 6.4e+18, "conduction_bottom_at": "Γ", "distance_to_the_next_conduction_band_eV": 1.26, "hole_mass_mₑ": 16, "hole_masses_by_direction_mₑ": {"in the ab plane": 12, "along c": "over 50"}, "hole_density_of_states_mass_mₑ": 19, "effective_density_of_valence_states_at_300_K_per_cm3": 2.1e+21, "valence_top_at": "Γ", "distance_to_the_next_valence_band_eV": 0.0}, "structure": {"cell": {"a": 4.965, "c": 12.155}, "sites": [["Cs", "1a", 0, 0, 0], ["Cs", "2d", "1/3", "2/3", 0.3221], ["Br", "1b", 0, 0, 0.5], ["Cl", "2d", "1/3", "2/3", 0.839]], "relaxed_in": "r²SCAN+rVV10", "starting_structure": "a calculated one from the Open Quantum Materials Database"}, "ground_state": {"method": "r²SCAN+rVV10", "program": "dft", "energy_above_hull_meV_per_atom": 41, "magnetic_order": "none"}, "notes_on_the_results": {"notes": ["Holes, whose edge lies at Γ: 11.5 mₑ in the ab plane and 110 along c, with a harmonic mean of 16.3. Their density-of-states mass, with all bands and valleys, is 19.1 mₑ. Two bands meet at the edge, to within 5 meV."]}, "run_times": {"this_property": ["r²SCAN+rVV10 single point with band energies, 3 runs (6 atoms, 50 k-points): from 9 s (bands at 31 k-points) to 15 s (bands at 72 k-points) on 4 vCPUs (AMD EPYC), summing to 33 s.", "r²SCAN+rVV10 single point with band energies, 3 runs (6 atoms, 50 k-points): from 5 s (bands at 132 k-points) to 9 s (bands at 320 k-points) on 16 vCPUs (AMD EPYC), summing to 20 s.", "BoltzTraP2, band interpolation and Boltzmann transport (6 atoms, 7 bands, 227 irreducible k-points): 9 s on 4 vCPUs (AMD EPYC).", "Together these used 8.1 vCPU-minutes."]}}